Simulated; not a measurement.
{"formula": "CuGeO3", "space_group": "P2_1/c", "property": "refractive index and optical absorption", "method": {"name": "r²SCAN by independent particles, moved to HSE06's gap, without excitons, local fields, phonons or spin–orbit coupling", "program": "dft", "known_error": "We have no test on magnets, and in our tests on 54 other crystals with direct gaps over 1.2 eV, it missed the refractive index measured below the gap by 3% on average."}, "notes": ["The onsets share the error of HSE06's gap. In our tests on nine magnetic oxides of copper, HSE06's gap was always wider than the measured one, by 1.4 eV on average.", "The remaining notes are on the crystal's structure and ground state.", "A real form can lie above another if it is made at high pressure or temperature. DFT can also misrank two forms, as r²SCAN puts rutile above anatase, and hcp Co above bcc.", "r²SCAN can choose the wrong magnetic order, or give one to a crystal that really has none."], "caution": "Some of these results are doubtful; see the notes after them.", "structure": {"cell": {"a": 4.854, "b": 6.745, "c": 6.254, "beta": 93.64}, "sites": [["Cu", "2a", 0, 0, 0], ["Cu", "2c", 0, 0, 0.5], ["Ge", "4e", 0.4966, 0.2026, 0.2534], ["O", "4e", 0.1517, 0.1133, 0.2541], ["O", "4e", 0.3286, 0.697, 0.5004], ["O", "4e", 0.3421, 0.0449, 0.6837]], "relaxed_in": "r²SCAN", "starting_structure": "a calculated one from the Materials Project"}, "values": {"refractive_index_at_long_wavelengths": 2.02, "electronic_permittivity": 4.07, "refractive_index_at_589_nm": 2.08, "refractive_index_at_589_nm_by_polarisation": {"along b": 2.01, "at 34° from a": 2.05, "at 37° from c": 2.17}, "birefringence_at_long_wavelengths": 0.13, "birefringence_at_589_nm": 0.157, "abbe_number": 20, "onset_of_direct_absorption_at_1_per_μm_eV": 3.37, "onset_above_band_gap_eV": 0.0, "onset_of_direct_absorption_at_10_per_μm_eV": 3.39, "direct_absorption_at_589_nm_per_μm": 0, "efficiency_of_an_ideal_solar_cell_0.5_μm_thick_by_direct_absorption_percent": 1.6}, "measured": ["Measured on CuGeO3 (Pmma): electronic permittivity 3 (along y).", "Measured on CuGeO3 (Pmma): electronic permittivity 3.5 (along x, axis labelled x in source)."], "ground_state": {"method": "r²SCAN", "program": "dft", "energy_above_hull_meV_per_atom": 80, "magnetic_order": "antiferromagnetic", "kind_of_order_is_decided_in_this_method": false}, "notes_on_the_results": {"notes": ["Every transition is moved up by 2.05 eV, which makes the least direct gap 3.37 eV, as in HSE06. That is also its band gap.", "The transition across r²SCAN's least direct gap is weak: its Kane energy 2|p|²/m is 0.05 eV, as a mean over polarisations. No transition at that point up to 3.0 eV higher has a mean Kane energy of 1 eV. But absorption is strong just above that gap, so the transition across the least direct gap doesn't describe the edge.", "The polarisations' onsets lie close together: their spread, from where one reaches 1 per μm to where all do, is 0.03 eV.", "Up to 10 eV, the mean ε₂, smoothed, has peaks of 1.3 at 3.5 eV, 2.2 at 4.8 eV, 2.4 at 6.1 eV and 2.5 at 6.9 eV.", "The shift exceeds the gap that it corrects, so the strength of the absorption near the edge is uncertain. Where that absorption is strong, the index is uncertain too, even at long wavelengths. In a magnet one shift for all transitions is crude, and those within an ion's own shell, which colour many such crystals, are missing.", "The remaining notes are on the crystal's structure and ground state.", "Another structure of this formula, a measured one (COD 1539510) in space group Pmma, lies 44 meV per atom below the crystal.", "The magnetic order is undecided, since the lowest states are too close to rank with confidence.", "Without a U, the gap in r²SCAN of a compound with moments on an open d shell can be several times too narrow."]}, "run_times": {"this_property": ["HSE06 single point with band energies (40 atoms, 24 k-points, bands at 2 k-points, spin-polarised): 77 s on 32 vCPUs (AMD EPYC).", "r²SCAN single point with independent-particle optics, 2 runs (40 atoms, 96 k-points, spin-polarised): 61 s (1 k-point for the optics, 49 empty bands) and 46 min (99 empty bands) on 16 vCPUs (AMD EPYC).", "Together these used 13 vCPU-hours."]}}